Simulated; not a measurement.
{"material": "amorphous SiO₂/largely crystalline HfO₂ with an oxide layer of 75% Dy and 25% Sn", "family": "dipole layers between amorphous silica and largely crystalline hafnia", "design": {"dopant": "Dy", "codopant": "Sn", "share": 25}, "added_cations_1e14_per_cm2": {"Dy": 5.44, "Sn": 1.81}, "method": "Learned potentials made this structure. NEP89 quenched the two films, and PET-MAD relaxed them, and then, with every mass set to 25 u, melted the middle of the stack at 5000 K, held it at 3200 K for 4.5 ps, cooled it to 1400 K in 9 ps and then to 100 K, and relaxed it. r²SCAN in our DFT code at 500 eV (PAW, Γ point, dipole correction) then relaxed it for up to 12 steps, towards 0.12 eV/Å. Atoms tagged 0 stayed where the potentials put them, and those tagged 2 moved as one body. The undoped stacks' and crystalline oxides' values were calculated beforehand in our DFT code, with the same PAW files. A threshold shift is the vacuum step of a blank, which is the same stack with a layer of HfO₂, less this stack's. The learned potential is poor for open 4f shells, so it melted Y in place of Dy, and only the DFT relaxation tells the two apart. There Dy is trivalent, with its 4f electrons held in the core, so their levels are left out of the gap.", "check_against_measurements": "This method missed its check: for six elements, differences between mean shifts were 0.32 V off, where 0.25 was allowed and predicting no change gives 0.44. That supports a large change's direction, and not its size. The other quantities are unchecked. Measured with Dy alone, in other stacks: about −0.25 V from a 1 nm cap, of which an unknown share reached the interface (Van Elshocht et al., Journal of Vacuum Science and Technology B 27, 209, 2009). No measured shift was compared for Sn.", "limits": "There is no silicon channel, gate metal or fixed charge, and the layer was put at the interface by hand. The potentials have no explicit long-range electrostatics. PET-MAD's energies favour large dipoles more than r²SCAN's do, so it probably exaggerates differences between layers. The slab's free faces can set its gap. The melt's height is fixed by an assumed volume for each oxide, which the added thickness mostly repeats.", "note": "This is one small glass. Its step scatters from glass to glass by 0.6 to 1.2 V, depending on the layer, so only the mean of many is a prediction. A state's shares are as our DFT code divides it among the atoms, and another division would give other shares.", "caution": "Some of these results are doubtful; see the notes after them.", "zero_of_the_shifts": "The blank only adds HfO₂ to HfO₂, which should shift nothing, yet its vacuum step lies 0.26 ± 0.05 V from that of the stack with no layer, for an unknown cause. So the zero of these shifts is unsure by about that much, and those from the blank were mostly more negative than the measured ones. This layer's mean shift is negative from the blank and positive from the stack with no layer, so the calculation doesn't show which way it moves a threshold.", "threshold_shift_of_all_cells_V": {"mean": -0.245, "standard_error": 0.073, "cells": 123, "mean_from_the_stack_with_no_layer": 0.01}, "r2SCAN": {"vacuum_step_hafnia_less_silica_eV": -2.776, "slab_gap_eV": 2.551, "highest_filled_state_shares": {"Si": 0.03, "O": 0.95, "Hf": 0.0, "Sn": 0.0, "Dy": 0.02}, "lowest_empty_state_shares": {"Si": 0.01, "O": 0.53, "Hf": 0.12, "Sn": 0.33, "Dy": 0.01}, "threshold_shift_V": 1.51, "largest_force_left_eV_per_angstrom": 0.066, "dopants": {"Dy": {"effective_coordination_number": 5.17, "oxygen_bond_angstrom": 2.243, "share_of_its_oxygens_on_Si": 0.5, "share_of_its_oxygens_on_Hf": 0.6}, "Sn": {"effective_coordination_number": 4.78, "oxygen_bond_angstrom": 2.005, "share_of_its_oxygens_on_Si": 0.4, "share_of_its_oxygens_on_Hf": 0.6}}, "Si_O_Si_bridges": 39, "oxygens_on_one_Si": 18, "O_O_bonds": 0}, "structure_from_the_learned_potentials": {"cell_angstrom": [10.5, 10.5, 29.0], "elements": "Si O Si O O O O O O Si O O Si O O O Si O O O Si O O O Si O O O O O Si O Si Si Si Si Si Si O O O O O Si Si O O O Si O O Si O Si Si O O Si O Si O O O O Si O O O O O Si O O O O Hf O O O O Hf O O Hf O Hf Hf O O O O O Hf O Hf O Hf O Hf Hf Hf O Hf O Hf O Hf O Hf O O Hf O O Hf O Hf O O O O O O Hf Hf Hf Hf O O O O Hf O O O O O O O O O Hf O O O Sn Dy O O O O O O O Sn O O Dy O Dy Dy Dy O O Dy", "tags": "110101100111101110000000111110101111000111001001001010011001101110010001122221121222121211112112111212122211222112112211121112211222222211112212111111111111111111111", "positions_angstrom": [[5.672, 1.077, 13.178], [0.42, 2.508, 15.032], [9.562, 9.841, 6.504], [8.752, 9.034, 14.324], [8.583, 8.67, 5.896], [1.173, 1.056, 11.821], [3.068, 2.859, 11.57], [3.155, 3.699, 8.059], [9.185, 4.072, 5.799], [0.696, 4.13, 14.664], [2.776, 0.766, 9.723], [10.211, 8.878, 12.237], [7.68, 8.167, 9.733], [2.905, 9.26, 7.792], [5.352, 8.369, 12.419], [5.609, 3.487, 9.655], [2.743, 9.663, 9.394], [1.441, 1.63, 7.495], [7.373, 2.01, 5.979], [2.531, 6.176, 7.509], [7.741, 3.559, 6.43], [5.068, 5.57, 7.789], [2.299, 7.861, 5.568], [6.284, 1.317, 8.25], [7.639, 10.11, 14.845], [1.284, 2.934, 9.822], [0.453, 6.737, 10.898], [0.499, 4.372, 13.127], [4.996, 0.382, 11.863], [8.574, 0.166, 7.521], [5.257, 9.402, 11.191], [7.752, 3.458, 8.086], [1.623, 8.293, 14.733], [6.803, 2.617, 9.118], [7.525, 5.947, 11.946], [7.798, 2.778, 11.891], [7.122, 0.737, 6.994], [2.515, 6.272, 5.891], [0.587, 4.054, 7.514], [4.037, 9.056, 10.173], [6.026, 5.757, 12.545], [3.411, 5.422, 9.937], [2.121, 0.061, 5.591], [1.067, 1.28, 5.926], [9.536, 7.937, 13.419], [4.037, 5.784, 5.414], [10.129, 0.573, 5.591], [1.354, 9.077, 10.012], [3.575, 5.255, 8.343], [0.416, 9.106, 7.016], [7.489, 6.75, 10.535], [7.108, 8.424, 6.595], [7.994, 4.403, 11.754], [5.492, 5.781, 6.228], [1.964, 9.177, 6.466], [9.246, 8.584, 9.86], [4.238, 9.139, 17.028], [1.657, 3.068, 8.231], [7.347, 8.009, 8.154], [2.128, 1.809, 10.801], [6.673, 9.275, 10.38], [6.373, 9.893, 6.435], [4.992, 6.466, 15.116], [9.981, 4.705, 15.77], [0.12, 8.272, 10.682], [0.985, 2.749, 5.217], [1.237, 5.369, 5.343], [7.72, 2.15, 10.395], [6.233, 7.219, 5.962], [6.572, 4.59, 5.902], [0.334, 4.105, 5.914], [8.539, 6.751, 12.97], [1.73, 9.424, 18.922], [2.46, 8.131, 21.963], [0.697, 3.198, 23.778], [4.209, 7.018, 22.25], [5.955, 5.611, 21.764], [9.241, 3.015, 18.398], [4.888, 2.695, 17.17], [7.713, 0.391, 23.715], [5.878, 5.892, 19.453], [4.205, 3.202, 23.776], [0.704, 0.389, 23.721], [4.203, 1.767, 22.251], [8.176, 9.534, 19.43], [0.709, 7.015, 22.256], [6.216, 10.074, 19.763], [7.701, 3.201, 23.774], [0.908, 1.508, 20.129], [7.329, 1.504, 20.106], [2.247, 4.48, 17.819], [7.769, 7.24, 16.423], [9.452, 4.35, 23.351], [3.3, 5.465, 12.608], [5.742, 2.697, 19.048], [2.448, 0.354, 21.766], [8.39, 7.821, 18.39], [4.264, 1.768, 20.114], [4.647, 0.655, 16.552], [2.451, 4.35, 23.351], [0.97, 9.801, 17.057], [5.953, 2.882, 21.956], [2.466, 5.029, 19.689], [4.202, 5.642, 23.717], [0.699, 1.764, 22.249], [4.216, 8.45, 23.778], [9.165, 4.618, 19.727], [4.122, 6.608, 17.632], [5.954, 4.352, 23.345], [7.709, 8.45, 23.776], [5.96, 8.134, 21.954], [3.334, 8.1, 18.741], [10.255, 0.79, 17.441], [9.452, 5.61, 21.77], [2.626, 0.641, 19.552], [5.94, 0.679, 18.156], [9.462, 9.603, 23.347], [9.463, 8.132, 21.963], [2.007, 4.836, 15.328], [1.882, 7.911, 16.321], [10.075, 8.451, 17.562], [0.714, 8.447, 23.783], [9.278, 5.806, 18.079], [9.386, 2.381, 16.388], [5.635, 7.693, 16.571], [7.704, 1.766, 22.245], [5.962, 9.6, 23.346], [7.861, 6.622, 20.056], [6.239, 8.039, 18.615], [5.957, 0.358, 21.764], [7.7, 5.643, 23.723], [7.709, 7.017, 22.25], [4.206, 0.391, 23.72], [2.45, 2.878, 21.966], [9.458, 0.357, 21.76], [2.446, 5.606, 21.768], [6.467, 9.563, 15.832], [1.094, 9.85, 14.96], [2.791, 0.785, 17.464], [4.498, 4.338, 19.423], [0.703, 5.639, 23.728], [2.461, 9.6, 23.351], [4.172, 6.843, 20.19], [9.451, 2.885, 21.958], [7.675, 3.403, 16.007], [4.383, 6.918, 13.264], [3.995, 4.66, 16.531], [6.245, 2.55, 12.608], [8.561, 0.804, 15.455], [4.818, 1.165, 14.573], [7.098, 4.157, 19.622], [4.192, 9.623, 19.813], [6.242, 5.479, 17.432], [0.295, 7.384, 14.315], [8.016, 5.242, 16.471], [8.906, 2.078, 12.759], [2.878, 8.161, 13.799], [1.572, 4.975, 11.357], [1.738, 6.79, 19.093], [9.403, 0.954, 19.449], [0.895, 6.063, 17.045], [10.402, 0.775, 13.398], [0.598, 4.448, 20.05], [6.966, 0.152, 13.487], [4.752, 4.169, 11.404]]}, "structure_after_r2SCAN": {"cell_angstrom": [10.5, 10.5, 29.0], "elements": "Si O Si O O O O O O Si O O Si O O O Si O O O Si O O O Si O O O O O Si O Si Si Si Si Si Si O O O O O Si Si O O O Si O O Si O Si Si O O Si O Si O O O O Si O O O O O Si O O O O Hf O O O O Hf O O Hf O Hf Hf O O O O O Hf O Hf O Hf O Hf Hf Hf O Hf O Hf O Hf O Hf O O Hf O O Hf O Hf O O O O O O Hf Hf Hf Hf O O O O Hf O O O O O O O O O Hf O O O Sn Dy O O O O O O O Sn O O Dy O Dy Dy Dy O O Dy", "tags": "110101100111101110000000111110101111000111001001001010011001101110010001122221121222121211112112111212122211222112112211121112211222222211112212111111111111111111111", "positions_angstrom": [[5.715, 1.12, 13.049], [0.498, 2.492, 14.876], [9.562, 9.841, 6.504], [8.807, 9.11, 14.226], [8.583, 8.67, 5.896], [1.186, 1.037, 11.756], [3.092, 2.844, 11.578], [3.155, 3.699, 8.059], [9.185, 4.072, 5.799], [0.761, 4.109, 14.497], [2.825, 0.782, 9.702], [10.217, 8.89, 12.16], [7.742, 8.218, 9.694], [2.905, 9.26, 7.792], [5.388, 8.451, 12.379], [5.601, 3.482, 9.626], [2.789, 9.681, 9.374], [1.441, 1.63, 7.495], [7.373, 2.01, 5.979], [2.531, 6.176, 7.509], [7.741, 3.559, 6.43], [5.068, 5.57, 7.789], [2.299, 7.861, 5.568], [6.284, 1.317, 8.25], [7.662, 10.162, 14.716], [1.306, 2.947, 9.824], [0.446, 6.753, 10.838], [0.495, 4.382, 12.982], [5.047, 0.446, 11.733], [8.574, 0.166, 7.521], [5.318, 9.45, 11.115], [7.752, 3.458, 8.086], [1.653, 8.309, 14.56], [6.802, 2.616, 9.103], [7.543, 5.988, 11.887], [7.831, 2.831, 11.851], [7.122, 0.737, 6.994], [2.515, 6.272, 5.891], [0.587, 4.054, 7.514], [4.102, 9.062, 10.116], [6.024, 5.81, 12.429], [3.442, 5.434, 9.933], [2.121, 0.061, 5.591], [1.067, 1.28, 5.926], [9.544, 7.96, 13.344], [4.037, 5.784, 5.414], [10.129, 0.573, 5.591], [1.417, 9.091, 10.016], [3.575, 5.255, 8.343], [0.416, 9.106, 7.016], [7.574, 6.809, 10.504], [7.108, 8.424, 6.595], [8.023, 4.451, 11.709], [5.492, 5.781, 6.228], [1.964, 9.177, 6.466], [9.307, 8.638, 9.769], [4.301, 9.127, 16.872], [1.657, 3.068, 8.231], [7.347, 8.009, 8.154], [2.161, 1.815, 10.778], [6.756, 9.331, 10.357], [6.373, 9.893, 6.435], [4.983, 6.517, 14.954], [10.057, 4.691, 15.604], [0.153, 8.293, 10.614], [0.985, 2.749, 5.217], [1.237, 5.369, 5.343], [7.738, 2.174, 10.376], [6.233, 7.219, 5.962], [6.572, 4.59, 5.902], [0.334, 4.105, 5.914], [8.517, 6.775, 12.971], [1.833, 9.422, 18.747], [2.582, 8.102, 21.756], [0.818, 3.169, 23.571], [4.33, 6.989, 22.043], [6.076, 5.582, 21.557], [9.363, 2.997, 18.24], [4.956, 2.696, 16.978], [7.835, 0.362, 23.508], [5.972, 5.888, 19.226], [4.326, 3.173, 23.569], [0.825, 0.36, 23.514], [4.324, 1.738, 22.044], [8.278, 9.538, 19.229], [0.83, 6.986, 22.049], [6.32, 10.068, 19.553], [7.822, 3.172, 23.567], [1.024, 1.492, 19.939], [7.44, 1.501, 19.901], [2.342, 4.49, 17.614], [7.86, 7.291, 16.212], [9.573, 4.321, 23.144], [3.297, 5.473, 12.558], [5.849, 2.693, 18.828], [2.569, 0.325, 21.559], [8.493, 7.829, 18.188], [4.384, 1.75, 19.911], [4.716, 0.653, 16.378], [2.572, 4.321, 23.144], [1.075, 9.819, 16.879], [6.074, 2.853, 21.749], [2.575, 5.034, 19.471], [4.323, 5.612, 23.51], [0.82, 1.735, 22.042], [4.337, 8.421, 23.571], [9.27, 4.623, 19.508], [4.229, 6.584, 17.483], [6.075, 4.322, 23.138], [7.83, 8.421, 23.569], [6.081, 8.105, 21.748], [3.43, 8.099, 18.558], [10.337, 0.779, 17.24], [9.573, 5.581, 21.563], [2.74, 0.62, 19.365], [6.037, 0.679, 17.958], [9.583, 9.574, 23.14], [9.584, 8.103, 21.756], [2.064, 4.829, 15.155], [1.985, 7.92, 16.129], [10.196, 8.44, 17.406], [0.835, 8.418, 23.576], [9.382, 5.813, 17.87], [9.46, 2.405, 16.231], [5.711, 7.698, 16.386], [7.826, 1.737, 22.038], [6.083, 9.571, 23.139], [7.975, 6.619, 19.851], [6.338, 8.054, 18.423], [6.078, 0.329, 21.557], [7.821, 5.614, 23.516], [7.83, 6.988, 22.043], [4.327, 0.362, 23.512], [2.572, 2.849, 21.759], [9.579, 0.328, 21.553], [2.567, 5.577, 21.561], [6.481, 9.594, 15.673], [1.134, 9.863, 14.796], [2.857, 0.779, 17.279], [4.608, 4.329, 19.212], [0.824, 5.61, 23.521], [2.582, 9.571, 23.144], [4.282, 6.831, 19.998], [9.572, 2.856, 21.751], [7.743, 3.43, 15.9], [4.38, 6.966, 13.101], [4.07, 4.667, 16.311], [6.276, 2.615, 12.564], [8.543, 0.849, 15.37], [4.833, 1.178, 14.42], [7.204, 4.162, 19.366], [4.298, 9.612, 19.635], [6.351, 5.538, 17.205], [0.301, 7.394, 14.233], [8.116, 5.288, 16.24], [8.929, 2.145, 12.74], [2.844, 8.189, 13.547], [1.591, 5.005, 11.256], [1.834, 6.788, 18.901], [9.518, 0.94, 19.255], [0.982, 6.081, 16.848], [10.392, 0.749, 13.288], [0.707, 4.456, 19.837], [7.015, 0.2, 13.349], [4.761, 4.158, 11.379]]}, "notes_on_the_results": {"known_limit": "Where our DFT code holds a lanthanide's 4f shell in the core, it uses pslibrary's PAW files with an added f projector. That projector was set by agreement with VASP, so a repeat in VASP isn't wholly independent. "}, "run_times": ["melt and quench of 2 cells with the learned potential PET-MAD, 64 runs (165 atoms): 2,145 to 5,283 s each on 4 vCPUs (AMD EPYC, Intel Xeon).", "r²SCAN relaxation in our DFT code, 126 runs (165 atoms): 118 to 1,327 s each on 16 vCPUs (AMD EPYC, Intel Xeon).", "HSE06 single point in our DFT code, 4 runs (165 atoms): 868 to 1,175 s each on 16 vCPUs (AMD EPYC, Intel Xeon)."]}